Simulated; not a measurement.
{"formula": "NaLiCeS3", "space_group": "P2_1/m", "property": "electric field gradients and quadrupole couplings", "method": {"name": "r²SCAN", "program": "dft", "known_error": "In our tests on 74 crystals, 83 quadrupole couplings of various elements lay typically 10% from the measured ones, and within 25% four times in five, though small ones can be far off."}, "notes": ["The gradients are for atoms at rest. Vzz is the tensor's principal value of largest size. A coupling is the size of eQVzz/h, for the isotope's tabulated quadrupole moment Q (Stone, IAEA, INDC(NDS)-0833, 2021). A site's number counts its element's sites in the structure's order.", "Spin–orbit coupling is left out, which can move the gradients at and beside Ce. In our tests it moved some heavy elements' by next to nothing, and Bi's in Bi₂Se₃ by over half.", "The remaining notes are on the crystal's structure and ground state.", "r²SCAN leaves the 4f electron of trivalent Ce at the Fermi level, which can make an insulator a metal. A partly filled 4f shell has several states in r²SCAN, and a calculation can end in one that is up to 0.1 eV per atom above the lowest.", "The gap in r²SCAN is typically 20 to 30% too narrow, by our tests."], "caution": "Some of these results are doubtful; see the notes after them.", "values": {"sites": {"Na": {"Vzz_1e21_V_per_m2": 0.22, "asymmetry": 0.88, "Vzz_axis": "along c", "isotope": "23Na", "quadrupole_coupling_size_MHz": 0.55, "highest_NQR_line_MHz": 0.309}, "Li": {"Vzz_1e21_V_per_m2": 0.063, "asymmetry": 0.2, "isotope": "7Li", "quadrupole_coupling_size_MHz": 0.06, "highest_NQR_line_MHz": 0.03}, "Ce": {"Vzz_1e21_V_per_m2": 6.91, "asymmetry": 0.26}, "S1": {"Vzz_1e21_V_per_m2": -1.27, "asymmetry": 0.21, "isotope": "33S", "quadrupole_coupling_size_MHz": 2.13, "highest_NQR_line_MHz": 1.08}, "S2": {"Vzz_1e21_V_per_m2": 0.79, "asymmetry": 0.73, "isotope": "33S", "quadrupole_coupling_size_MHz": 1.33, "highest_NQR_line_MHz": 0.724}, "S3": {"Vzz_1e21_V_per_m2": 0.23, "asymmetry": 0.62, "isotope": "33S", "quadrupole_coupling_size_MHz": 0.391, "highest_NQR_line_MHz": 0.208}}}, "structure": {"cell": {"a": 6.876, "b": 4.073, "c": 9.435, "beta": 91.73}, "sites": [["Na", "2e", 0.0872, 0.25, 0.1776], ["Li", "2e", 0.7928, 0.25, 0.4806], ["Ce", "2e", 0.4052, 0.25, 0.8109], ["S", "2e", 0.0842, 0.25, 0.6594], ["S", "2e", 0.4431, 0.25, 0.3345], ["S", "2e", 0.7246, 0.25, 0.0088]], "relaxed_in": "r²SCAN", "starting_structure": "a calculated one from the Alexandria database"}, "ground_state": {"method": "r²SCAN", "program": "dft", "energy_above_hull_meV_per_atom": 37, "magnetic_order": "none"}, "notes_on_the_results": {"notes": ["Where the asymmetry is near 1, Vzz's sign and axis say little.", "The remaining notes are on the crystal's structure and ground state.", "The crystal's relaxation moved far from the starting structure.", "Its Ce comes out tetravalent, with no moment, which is doubtful in a compound without N, O, F or Cl: in our tests Ce was trivalent in all 30 such compounds that had a gap and a measured structure, though most of their formulas ask for that. So the real crystal, if it exists, may have moments on Ce, and then a narrower gap or none, whatever the method's usual error."]}, "run_times": {"this_property": ["r²SCAN single point with electric field gradients (12 atoms, 144 k-points): 71 s on 4 vCPUs (Intel Xeon)."]}}